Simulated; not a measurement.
{"formula": "Ti2TaNb", "space_group": "P4/mmm", "property": "plasma frequency and Fermi velocity", "method": {"name": "r²SCAN", "program": "The DFT code and BoltzTraP2 26.3.1", "known_error": "In our tests on 28 metals, its plasma frequencies missed the measured ones by 13% in the median and were mostly too high, most of all in the magnets Fe and FeSn, at 1.7 and 2.6 times the measured."}, "notes": ["BoltzTraP2 interpolated the bands from 356 irreducible k-points. The sums over the Fermi surface are at 300 K, without spin–orbit coupling. The plasma frequency is Drude's, unscreened. All electrons are taken to have one mean free path λ, which isn't calculated. Correlations that make electrons heavier are left out.", "These are the figures of the magnetic order that is given, and can change much with that order.", "The remaining notes are on the crystal's structure and ground state.", "r²SCAN can give a metal moments that are too large, or that the real one lacks, and can choose the wrong order."], "caution": "The crystal's structure or ground state is in some doubt; see the notes after the results.", "structure": {"cell": {"a": 3.274, "c": 6.605}, "sites": [["Ti", "2g", 0, 0, 0.2513], ["Ta", "1c", 0.5, 0.5, 0], ["Nb", "1d", 0.5, 0.5, 0.5]], "relaxed_in": "r²SCAN", "starting_structure": "a calculated one from the Alexandria database"}, "values": {"plasma_frequency_eV": 5.28, "rms_fermi_velocity_1e5_m_per_s": 4.07, "resistivity_times_mean_free_path_1e-16_ohm_m2": 7.42, "lowest_plasma_frequency_eV": 5.26, "highest_plasma_frequency_eV": 5.29, "resistivity_times_mean_free_path_along_best_axis_1e-16_ohm_m2": 7.39, "resistivity_times_mean_free_path_along_worst_axis_1e-16_ohm_m2": 7.47}, "ground_state": {"method": "r²SCAN", "program": "dft", "energy_above_hull_meV_per_atom": 98, "magnetic_order": "antiferromagnetic"}, "notes_on_the_results": {"notes": ["The plasma frequency is 5.29 eV in the ab plane and 5.26 along c, with a root mean square of 5.28. On their own k-mesh, these sums have 1.14 states per eV and atom at the Fermi level.", "The resistivity times λ is 7.39 × 10⁻¹⁶ Ω m² in the ab plane and 7.47 along c, with a harmonic mean of 7.42.", "The remaining notes are on the crystal's structure and ground state.", "Another structure of this formula, one from OQMD in space group F-43m, lies 54 meV per atom below the crystal."]}, "run_times": {"this_property": ["r²SCAN single point with band energies, 5 runs (8 atoms, 640 k-points, spin-polarised): from 12 s (bands at 320 k-points) to 30 s (bands at 356 k-points) on 16 vCPUs, summing to 93 s.", "BoltzTraP2, band interpolation and Boltzmann transport, 3 runs (8 atoms): from 8 s (22 bands, 60 irreducible k-points) to 14 s (24 bands, 356 irreducible k-points) on 4 vCPUs (Intel Xeon), summing to 31 s.", "Together these used 27 vCPU-minutes."]}}